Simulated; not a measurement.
{"formula": "Sc3In3UTe8", "space_group": "R-3m", "property": "orbital make-up of the electronic states", "method": {"name": "r²SCAN+rVV10, with Löwdin's projections of the states", "program": "our DFT code", "known_error": "In our tests on 61 crystals, our DFT code and VASP agreed within 0.05 eV on a centre and 1 point on a share nine times in ten, but another choice of orbitals often changes a share by 10 to 60% of itself, and typically moves a centre by 0.1 eV, or by 0.3 for an early metal's d and 0.7 for a metal's p."}, "notes": ["Our DFT code projects the states on free atoms' orbitals, made orthogonal by Löwdin's method, and our own script averages over energy, so counts and shares are approximate.", "A shell's centre is the mean energy of the middle 80% of its filled states, over all its element's atoms, and its marks are the means around their 10% and 90% points. Its count includes its share of the bonds, so a formally empty shell has one too.", "In reality the 5f states of U are much changed by spin–orbit coupling and by correlation, which are left out, so their figures are only a rough guide.", "Densities of states are of both spins, and are converged to about 5%, except beside narrow peaks and in dips. Those at the Fermi level are averaged over about 0.1 eV, so beside a steep edge they take in its tail.", "The rest of the states lies in shells that aren't named, such as most elements' outer s, or in no orbital, as between the atoms. Most metals' empty p shells aren't projected on, so their neighbours' counts and shares take in part of that weight.", "The d shells of Sc and U are wide enough to take in part of the neighbours' states, so their weight in the filled states and at the Fermi level can be too high.", "These states are calculated without spin–orbit coupling, which would split In 5p and Te 5p.", "The remaining notes are on the crystal's structure and ground state.", "A partly filled 5f shell has several states in r²SCAN, and a calculation can end in one that is up to 0.1 eV per atom above the lowest, with another gap and another ranking of the magnetic orders. In our tests, r²SCAN's volumes for metals with moments on uranium ran from 4% too small to 7% too large.", "DFT can miss strong correlation in the 5f bands of uranium, so the real states at the Fermi level may be quite different.", "r²SCAN+rVV10 can give a metal moments that are too large, or that the real one lacks, and can choose the wrong order."], "caution": "The crystal's structure or ground state is in some doubt; see the notes after the results.", "values": {"filled_shells": {"Sc 3d": {"electrons_per_atom": 1.7, "centre_eV": -2.42, "lower_mark_eV": null, "upper_mark_eV": -0.8}, "In 5s": {"electrons_per_atom": 1.8, "centre_eV": -3.61, "lower_mark_eV": -6.2, "upper_mark_eV": -0.7}, "In 5p": {"electrons_per_atom": 1.2, "centre_eV": null, "lower_mark_eV": null, "upper_mark_eV": -2.1}, "U 6d": {"electrons_per_atom": 2.4, "centre_eV": null, "lower_mark_eV": null, "upper_mark_eV": -1.3}, "U 5f": {"electrons_per_atom": 2.9, "centre_eV": -0.67, "lower_mark_eV": -2.0, "upper_mark_eV": -0.2}, "Te 5s": {"electrons_per_atom": 1.7, "centre_eV": -11.13, "lower_mark_eV": -11.7, "upper_mark_eV": -9.4}, "Te 5p": {"electrons_per_atom": 4.5, "centre_eV": -2.7, "lower_mark_eV": -4.6, "upper_mark_eV": -1.3}}, "states_at_the_fermi_level_per_eV_per_atom": 0.24, "mean_states_per_eV_per_atom_in_ranges_from_the_fermi_level": {"−1.5 to 0 eV": 0.51, "−0.3 to 0 eV": 0.19, "0 to 0.3 eV": 0.17, "0 to 1.5 eV": 0.58}, "shares_at_the_fermi_level_percent": {"U 5f": 56, "Te 5p": 18, "Sc 3d": 13, "In 5s": 8, "In 5p": 2, "U 6d": 1, "Te 5s": 1, "the rest": 2}, "states_at_the_fermi_level_per_eV_per_atom_of_its_element": {"Sc 3d": 0.16, "In 5s": 0.095, "In 5p": 0.02, "U 6d": 0.046, "U 5f": 2.05, "Te 5s": 0.004, "Te 5p": 0.082}}, "structure": {"cell": {"a": 8.438, "c": 23.307}, "sites": [["Sc", "9d", 0.5, 0, 0.5], ["In", "9e", 0.5, 0, 0], ["U", "3b", 0, 0, 0.5], ["Te", "6c", 0, 0, 0.2381], ["Te", "18h", 0.1588, 0.8412, 0.0921]], "relaxed_in": "r²SCAN+rVV10", "starting_structure": "a calculated one from the Alexandria database"}, "ground_state": {"method": "r²SCAN+rVV10", "program": "our DFT code", "energy_above_hull_meV_per_atom": 54, "magnetic_order": "ferromagnetic", "kind_of_order_is_decided_in_this_method": false}, "notes_on_the_results": {"notes": ["Part of In 5p lies far down, among the s bands, which pull its lower mark down to −11.3 eV, and can pull its centre too, which comes out at −4.86 eV, so neither is given as a value.", "Part of U 6d lies far down, among the s bands, which pull its lower mark down to −11.0 eV, and can pull its centre too, which comes out at −3.66 eV, so neither is given as a value.", "Part of Sc 3d lies far down, among the s bands, which pull its lower mark down to −6.9 eV, so that isn't given as a value.", "Energies are from the Fermi level, and states are counted down to −12 eV, or −17 for Sc 3d, In 5s, In 5p, U 6d, Te 5s and Te 5p. A shell may have gaps between its marks, so its centre is a mean and needn't be a level. Weight in a distant band can pull a mark far out, and the centre too.", "Within 1.5 eV of the Fermi level the density of states, per eV and atom and averaged over about 0.1 eV, is highest (1.47) at the upper end of that range. Within 1.5 eV of the Fermi level it is lowest (0.039) at +0.50 eV.", "The remaining notes are on the crystal's structure and ground state.", "The ground state's moments on uranium are the spins alone, without the orbital moments that spin–orbit coupling brings. The real moments on uranium, and their order, may be quite different, and in many such metals they vanish.", "The magnetic order is undecided, since the states that were compared may fill their orbitals differently."]}, "run_times": {"this_property": ["Our DFT code, r²SCAN+rVV10 single point with density of states (15 atoms, 5×5×5 k-mesh, 10×10×10 k-mesh for the density of states, spin-polarised): 30 min on 16 vCPUs (Intel Xeon)."]}}